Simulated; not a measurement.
{"property": "migration barrier, by several methods", "host": "BN", "host_structure": "zinc-blende", "defect": "interstitial Ru", "charge": 2, "unpaired_electrons": 0, "definition": "The highest point of the lowest path that was found on which the guest can travel without end in at least one direction, counted from the defect's lowest form (a form is a relaxed local minimum), at a fixed charge and spin. As for diffusion in equilibrium, the path needn't pass through that form, though a guest that starts there has to get out of it first. The guest may take a host atom's site while that atom stays beside it (within 3.3 Å for the lowest form, unless the path has a lower one, and about 4.7 Å on the way, or 0.3 Å more in the larger cell). It leaves out the energy to form the defect, and any trapping at others. That path is r²SCAN's, for travel in all three dimensions. A rough first look in r²SCAN tried the charges +4, +3, +2 and +1. This one was taken as the lowest of those over part of the gap. It needn't be the stable one at a given Fermi level.", "in_every_method": "The structures are r²SCAN's, in fixed supercells on the host's r²SCAN lattice, and the other methods' values are at those. A method shares the doubts of those that it builds on. There is no zero-point, thermal or spin–orbit term, and the two functionals have no added dispersion term. The values are for supercells with no spin polarisation, and a state with opposite moments on two parts of the defect can be lower. A charged cell has a uniform background, and no correction, which would nearly cancel in a barrier.", "check_against_measurements": "Only the two functionals were set against measurements of anything like this defect. The search can miss a lower form or path, which no later method would mend, and a measured barrier can include trapping or be along a harder direction.", "methods": [{"method": "r²SCAN", "program": "dft", "how": "Plane-wave PAW DFT, on the host's r²SCAN lattice, with the supercell fixed and all atoms free. Forms were relaxed from many starts and joined by climbing-image elastic bands, in r²SCAN at 420 eV, in 128 sites with one mean-value k-point. The search then went on from its low forms and hops in 432 sites with the Γ point. In all it took 95 relaxations and 97 bands in r²SCAN. r²SCAN's barrier is from single points on the deciding structures, at 520 eV with one mean-value k-point. Those runs were made earlier, and aren't among the times below.", "known_error": "It missed 10 loosely measured barriers of interstitials, most in nitrides, by 0.43 eV on average (at worst 1.15 too low).", "barrier_eV": 3.7}, {"method": "HSE06", "program": "dft", "how": "r²SCAN's value, plus the change from r²SCAN to HSE06 in self-consistent single points, in 128 sites at 520 eV with one mean-value k-point.", "known_error": "With its own structures it did about as well as r²SCAN on those.", "barrier_eV": 3.87}, {"method": "RPA+ on r²SCAN's orbitals", "program": "dft", "how": "r²SCAN's value, plus the change from r²SCAN to exact exchange with random-phase correlation and a local short-range correction, evaluated once on r²SCAN's orbitals. That is for the whole cell of 128 sites at 500 eV, without the cores' correlation, at the one k-point (½, ½, 0).", "known_error": "It wasn't checked on this sort of defect, and was no nearer than r²SCAN to other guests' measured barriers. Another k-point moved its change by up to 0.24 eV in a test with a small gap, and by 0.03 or less in four others.", "barrier_eV": 3.61, "each_run_with_its_scf": ["14.4 minutes on 32 vCPUs, with 22 GiB", "13.7 minutes on 32 vCPUs, with 22 GiB"]}, {"method": "RPA+ on HSE06's orbitals", "program": "dft", "how": "HSE06's value, plus the change from HSE06 to exact exchange with random-phase correlation and a local short-range correction, evaluated once on HSE06's orbitals. That is for the whole cell of 128 sites at 500 eV, without the cores' correlation, at the one k-point (½, ½, 0).", "known_error": "It wasn't checked on this sort of defect, and was no nearer than r²SCAN to other guests' measured barriers. Other k-points moved its change by up to 0.05 eV in five hops in Si and Ge.", "barrier_eV": 3.71, "each_run_with_its_scf": ["16.6 minutes on 32 vCPUs, with 28 GiB", "16.5 minutes on 32 vCPUs, with 28 GiB"]}, {"method": "CCSD(T) embedded in RPA+", "program": "dft", "how": "The value in RPA+ on HSE06's orbitals, plus the change when coupled cluster with singles, doubles and perturbative triples replaces it for 78 electrons on and around 1 Ru, 7 B and 8 N, in the same cell and at the same k-point. It keeps about 8 to 11 virtual natural orbitals for each occupied one, with an MP2 correction for more. The rest of the crystal stays in RPA+.", "known_error": "It wasn't checked on this sort of defect, and was no nearer than r²SCAN to other guests' measured barriers. A larger region or more virtual orbitals moved it by up to 0.03 eV in five simple closed-shell hops.", "barrier_eV": 3.88, "each_run_with_its_scf_and_rpa": ["53.2 minutes on 60 vCPUs, with 41 GiB", "92.8 minutes on 60 vCPUs, with 41 GiB"]}], "warnings_in_those_runs": {"correlation_precision": "With these settings, the correlated method runs partly below double precision."}, "structures": {"about": "r²SCAN's places in the smaller cell, in Å, of the atoms near the change, at the minimum and then at the saddle, where like atoms are paired by nearness. The saddle needn't lie beside the minimum, so the arrows needn't show a single hop, and an atom's periodic image may be nearer to the guest than the place that is shown. A star marks CCSD(T)'s region.", "unit_cell_ang": [[3.61, 0.0, 0.0], [0.0, 3.61, 0.0], [0.0, 0.0, 3.61]], "supercell_ang": [[0.0, 7.219, 7.219], [7.219, 0.0, 7.219], [7.219, 7.219, 0.0]], "atoms": ["Ru* 0.00 0.00 0.00 → -0.44 -0.48 -0.50", "B* -0.78 -1.25 -1.28 → -0.87 -1.22 -2.07", "N* -0.06 -0.15 -1.97 → 0.29 0.30 -2.01", "N* -1.87 -1.85 -1.88 → -1.97 -2.00 -1.98", "N* -0.06 -1.95 -0.18 → 0.26 -2.01 0.18", "B* 0.99 -0.90 -2.75 → 1.08 -0.79 -2.73", "B* -0.88 0.91 -2.73 → -0.82 1.04 -2.76", "B* 1.22 1.26 -0.76 → 1.06 1.06 -0.90", "N* 0.06 -1.80 -3.64 → -0.02 -1.69 -3.49", "B* -0.85 -2.74 -2.77 → -0.92 -2.87 -2.73", "N* -1.96 0.17 0.12 → -1.98 0.22 0.15", "B* -1.22 1.10 0.94 → -0.90 1.05 0.99", "B* 1.24 -0.74 1.26 → 1.07 -0.92 1.00", "N* 0.18 -0.02 2.00 → 0.05 0.03 1.82", "N* 2.01 0.10 0.07 → 1.92 0.04 0.02", "N* 0.12 2.01 -0.01 → 0.05 1.90 0.02", "B -2.69 -0.86 -2.73 → -2.76 -0.88 -2.75", "N -1.77 0.03 -3.62 → -1.75 0.05 -3.59", "N 0.05 1.83 -3.59 → 0.07 1.89 -3.63", "N 1.90 1.88 -1.83 → 1.92 1.91 -1.79", "N 1.86 0.04 -3.60 → 1.91 0.06 -3.63", "B 0.99 -2.73 -0.93 → 1.01 -2.74 -0.89", "B -2.69 -2.70 -0.89 → -2.70 -2.71 -0.88", "B -0.85 -0.87 -4.52 → -0.87 -0.83 -4.52", "N 1.87 -1.76 -1.79 → 1.88 -1.75 -1.79", "N 0.06 -3.61 -1.83 → 0.04 -3.61 -1.80", "N -1.74 1.84 -1.79 → -1.74 1.86 -1.80", "B -0.88 -2.70 0.88 → -0.84 -2.73 0.95", "B 0.94 2.76 -2.71 → 0.97 2.78 -2.70", "B 2.77 0.92 -2.70 → 2.80 0.96 -2.69", "B 0.95 0.94 -4.50 → 0.97 0.96 -4.52", "B -2.71 -0.86 0.95 → -2.71 -0.86 0.95", "B -2.72 0.98 -0.91 → -2.72 0.98 -0.91", "N -1.78 -3.59 0.00 → -1.75 -3.57 0.01", "N -1.73 -1.75 1.80 → -1.74 -1.76 1.80", "B -0.85 2.80 -0.93 → -0.85 2.78 -0.89", "B 2.81 -0.87 -0.90 → 2.80 -0.86 -0.88", "N -3.56 0.04 -1.80 → -3.57 0.03 -1.80", "N -1.76 -3.59 -3.61 → -1.77 -3.63 -3.65", "B -0.83 -0.89 2.77 → -0.85 -0.87 2.73", "N -3.56 -1.76 0.02 → -3.56 -1.76 0.01", "B 1.00 0.99 2.79 → 0.97 0.95 2.72", "B 0.99 2.82 0.97 → 0.97 2.78 0.93", "B 2.85 1.01 0.98 → 2.79 0.96 0.93", "N -3.57 -1.77 -3.60 → -3.59 -1.77 -3.63", "N 1.91 -1.82 1.85 → 1.91 -1.78 1.86", "N 1.88 1.87 1.84 → 1.86 1.85 1.82", "N -1.81 1.92 1.89 → -1.76 1.89 1.85", "B -0.85 -4.49 -0.90 → -0.85 -4.50 -0.88"]}, "run_times": ["r²SCAN single point, in the DFT code, 2 runs (129 atoms): 9 s each on 16 vCPUs (AMD EPYC).", "HSE06 single point, in the DFT code, 2 runs (129 atoms): 41 to 44 s each on 16 vCPUs (AMD EPYC).", "RPA+ single point on r²SCAN's orbitals, in the DFT code, 2 runs (129 atoms): 825 to 868 s each on 32 vCPUs (AMD EPYC).", "RPA+ single point on HSE06's orbitals, in the DFT code, 2 runs (129 atoms): 992 to 997 s each on 32 vCPUs (AMD EPYC).", "CCSD(T) within RPA+ single point on HSE06's orbitals, in the DFT code, 2 runs (129 atoms): 3,196 to 5,571 s each on 60 vCPUs (AMD EPYC, Intel Xeon)."]}